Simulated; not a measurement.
{"formula": "C16H19BrO3", "space_group": "P-1", "property": "relaxed structure and formation energy", "method": {"name": "r²SCAN+rVV10", "program": "dft", "known_error": "On molecular and organic crystals with hydrogen in our tests, none with a Hubbard U, it put 14 formation energies 0.1 eV per atom below their measured enthalpies, and made volumes 5% too small, on average. Its competing phases and elements may have used any of our builds. Put on one zero, their energies agreed within 0.13 meV per atom in nine of ten, but about one magnetic run in fifty ended in another state."}, "notes": ["The hull is built from a list of measured and predicted phases of these elements, in the same method. Most of those were relaxed by a learned potential and then loosely by DFT, which in a few left the potential's cell as it was.", "The formation energy leaves out zero-point energy, which matters with so much hydrogen.", "The cohesive energy is relative to free atoms, and not to free molecules.", "An organic compound can lie far above the hull and still keep, since its bonds change only over high barriers.", "The groups are judged by their atoms' distances, and leave out bonds to metals.", "A label such as C1 counts that element's sites, in the structure's order.", "The formation energy is relative to graphite, H₂ molecules, O₂ molecules and solid Br₂.", "Our list of phases has no other structure of this formula, so none was compared.", "In a crystal of molecules, the gap in r²SCAN+rVV10 was typically 35 to 45% narrower than by G₀W₀ in our tests."], "values": {"formation_energy_eV_per_atom": -0.217, "energy_above_hull_meV_per_atom": 158, "cohesive_energy_eV_per_atom": 4.77, "band_gap_eV": 3.62, "gap_is_direct": false, "least_direct_gap_eV": 3.64, "density_g_per_cm3": 1.61, "volume_Å3_per_atom": 8.98, "magnetic_order": "none", "covalent_groups_of_non_metals_per_formula_unit": {"C16H19BrO3": 1}, "dimensions_of_bonding": 0, "is_polar": false, "nearest_neighbours_Å": {"C–H": 1.08, "C–O": 1.21, "C–C": 1.39, "C–Br": 1.9}, "neighbours": {"C1 and C8": "1 H at 1.09 to 1.11 Å, 1 O at 1.43 to 1.46 Å and 2 C at 1.52 to 1.53 Å", "C2, C4, C7, C9 and C12": "2 H at 1.09 to 1.10 Å (106 to 108° apart) and 2 C at 1.52 to 1.53 Å (C–C–C 109 to 111°)", "C3": "1 H at 1.10 Å and 3 C (1 at 1.52 and 2 at 1.53 Å)", "C5, C6, C15 and C16": "1 H at 1.08 Å and 2 C at 1.39 to 1.40 Å (C–C–C 119 to 121°)", "C10": "2 C at 1.39 Å (122° apart) and 1 Br at 1.90 Å", "C11": "2 H at 1.09 and 1.10 Å (109° apart), 1 O at 1.42 Å and 1 C at 1.52 Å (O–C–C 112°)", "C13": "3 C (1 at 1.39, 1 at 1.40 and 1 at 1.48 Å)", "C14": "2 O at 1.21 and 1.34 Å (124° apart) and 1 C at 1.48 Å", "H1, H2, H3, H4, H5, H6, H7, H8, H9, H10, H11, H12, H13, H14, H15, H16, H17, H18 and H19": "1 C at 1.08 to 1.11 Å", "O1 and O2": "2 C at 1.34 to 1.46 Å (112 to 118° apart)", "O3": "1 C at 1.21 Å", "Br": "1 C at 1.90 Å"}, "lowest_mixture_of_other_formulas": [{"formula": "CH4", "space_group": "I-43m", "share_of_atoms": 0.385, "formation_energy_eV_per_atom": -0.258, "structure_is_from": "the Materials Project"}, {"formula": "C", "share_of_atoms": 0.333}, {"formula": "(H3O)Br·2H2O", "space_group": "Cc", "share_of_atoms": 0.282, "formation_energy_eV_per_atom": -0.978, "structure_is_from": "the Materials Project"}], "energy_above_that_mixture_meV_per_atom": 158}, "structure": {"cell": {"a": 8.588, "b": 9.212, "c": 10.407, "alpha": 108.81, "beta": 97.42, "gamma": 110.84}, "sites": [["C", "2i", 0.0347, 0.0943, 0.221], ["C", "2i", 0.0399, 0.7223, 0.5834], ["C", "2i", 0.0478, 0.158, 0.3789], ["C", "2i", 0.1524, 0.9908, 0.867], ["C", "2i", 0.1513, 0.4231, 0.9984], ["C", "2i", 0.1764, 0.3817, 0.8646], ["C", "2i", 0.2287, 0.807, 0.671], ["C", "2i", 0.2377, 0.2384, 0.4602], ["C", "2i", 0.2414, 0.872, 0.8287], ["C", "2i", 0.2718, 0.5733, 0.1063], ["C", "2i", 0.2874, 0.0488, 0.2562], ["C", "2i", 0.3172, 0.1138, 0.4157], ["C", "2i", 0.32, 0.4888, 0.8396], ["C", "2i", 0.3501, 0.4474, 0.6978], ["C", "2i", 0.4157, 0.6826, 0.084], ["C", "2i", 0.4388, 0.6397, 0.9497], ["H", "2i", 0.0203, 0.9538, 0.5992], ["H", "2i", 0.0303, 0.3904, 0.3974], ["H", "2i", 0.0298, 0.6791, 0.4703], ["H", "2i", 0.04, 0.3386, 0.0168], ["H", "2i", 0.1078, 0.2037, 0.1971], ["H", "2i", 0.0829, 0.2647, 0.7804], ["H", "2i", 0.1565, 0.0319, 0.9788], ["H", "2i", 0.1804, 0.7638, 0.8564], ["H", "2i", 0.2185, 0.1036, 0.8468], ["H", "2i", 0.2561, 0.0074, 0.4453], ["H", "2i", 0.2895, 0.7192, 0.6448], ["H", "2i", 0.301, 0.9139, 0.6449], ["H", "2i", 0.3095, 0.3528, 0.4444], ["H", "2i", 0.3316, 0.9493, 0.2191], ["H", "2i", 0.3591, 0.1534, 0.2277], ["H", "2i", 0.3771, 0.9365, 0.8917], ["H", "2i", 0.456, 0.1745, 0.4681], ["H", "2i", 0.4493, 0.2786, 0.0705], ["H", "2i", 0.5089, 0.7977, 0.1708], ["O", "2i", 0.108, 0.975, 0.1835], ["O", "2i", 0.2459, 0.2868, 0.6096], ["O", "2i", 0.4557, 0.548, 0.6656], ["Br", "2i", 0.2395, 0.6315, 0.2898]], "relaxed_in": "r²SCAN+rVV10", "before_relaxation": {"source": "a measured one from the Crystallography Open Database", "space_group": "P-1", "cell": {"a": 8.772, "b": 9.643, "c": 10.679, "alpha": 110.49, "beta": 96.32, "gamma": 111.32}, "sites": [["C", "2i", 0.0354, 0.1009, 0.2262], ["C", "2i", 0.0409, 0.7235, 0.5849], ["C", "2i", 0.0479, 0.1697, 0.3806], ["C", "2i", 0.1477, 0.9872, 0.8614], ["C", "2i", 0.1577, 0.4238, 0.9973], ["C", "2i", 0.1799, 0.3821, 0.8653], ["C", "2i", 0.2258, 0.8099, 0.6724], ["C", "2i", 0.2328, 0.2466, 0.4616], ["C", "2i", 0.2353, 0.8771, 0.8238], ["C", "2i", 0.271, 0.5702, 0.1043], ["C", "2i", 0.2776, 0.0561, 0.2611], ["C", "2i", 0.3055, 0.1241, 0.4177], ["C", "2i", 0.3144, 0.4874, 0.8392], ["C", "2i", 0.3404, 0.4493, 0.6999], ["C", "2i", 0.4077, 0.6768, 0.0807], ["C", "2i", 0.4274, 0.6356, 0.9484], ["H", "2i", 0.0121, 0.9239, 0.5987], ["H", "2i", 0.0188, 0.3736, 0.4004], ["H", "2i", 0.038, 0.6883, 0.4873], ["H", "2i", 0.0659, 0.3526, 0.0138], ["H", "2i", 0.0979, 0.1913, 0.2026], ["H", "2i", 0.1035, 0.2823, 0.7935], ["H", "2i", 0.1507, 0.0215, 0.9589], ["H", "2i", 0.1837, 0.7866, 0.8489], ["H", "2i", 0.207, 0.0846, 0.8469], ["H", "2i", 0.2505, 0.0354, 0.444], ["H", "2i", 0.2761, 0.7328, 0.6519], ["H", "2i", 0.2899, 0.8986, 0.649], ["H", "2i", 0.298, 0.3433, 0.4465], ["H", "2i", 0.3206, 0.9737, 0.2323], ["H", "2i", 0.341, 0.1439, 0.2365], ["H", "2i", 0.3537, 0.9381, 0.8772], ["H", "2i", 0.4262, 0.1763, 0.4638], ["H", "2i", 0.4821, 0.2919, 0.0683], ["H", "2i", 0.4854, 0.7752, 0.1533], ["O", "2i", 0.1044, 0.9858, 0.1901], ["O", "2i", 0.2383, 0.2942, 0.6079], ["O", "2i", 0.4412, 0.5457, 0.6687], ["Br", "2i", 0.2422, 0.6271, 0.2844]]}}, "measured": ["Measured at an unlisted temperature: a = 8.772 Å, b = 9.643 Å, c = 10.679 Å, α = 110.49°, β = 96.32° and γ = 111.32° (Parvez et al., Acta Crystallographica C, 2001; COD 2012189). The relaxed volume is 7.7% smaller. In the measured cell, the relaxed fractional coordinates put every atom but H within 0.17 Å of its measured place, and every H within 0.30 Å. A measured place of H is often rough, above all where it was found with X-rays, which hardly see H and put it too near the atom that it is bonded to."], "notes_on_the_results": {"notes": ["DFT reaches this structure both by itself and after a learned potential has taken the relaxation's first steps. No distortion of lower symmetry was looked for, except any that an order of spins or orbitals brings, so the crystal may be unstable against one.", "Its volume ends 8% smaller than in the measured structure from which it began. The calculation leaves out thermal and zero-point expansion.", "The strongest bonds, judged by their lengths, form separate C₁₆H₁₉O₃Br groups, and the shortest contact between those is H–H at 2.25 Å. Between atoms other than H it is C–O at 3.15 Å.", "No moments survive from a start with parallel spins.", "The band gap is indirect, from the zone-boundary point k = (0, 0.5, −0.5) to the zone-boundary point k = (0.5, 0, −0.5). The least direct gap lies at the zone-boundary point k = (0.5, 0, −0.5). Here k is in the reciprocal axes of the conventional cell."]}, "run_times": {"relaxation_and_ground_state": ["The learned potential PET-MAD, first guess at the structure, which DFT may not use (78 atoms): 76 s on 4 vCPUs (AMD EPYC).", "r²SCAN+rVV10 single point, 2 runs (78 atoms, 12 k-points, spin-polarised): 12 to 20 s each on 16 vCPUs.", "r²SCAN+rVV10 relaxation, 5 runs (78 atoms): from 11 s (18 k-points, 2 steps) to 27 s (12 k-points, 14 steps) on 16 vCPUs (AMD EPYC), summing to 89 s.", "r²SCAN+rVV10 single point with band energies, 2 runs (78 atoms, 18 k-points): 18 s (bands at 46 k-points) and 21 s (bands at 70 k-points) on 16 vCPUs (AMD EPYC).", "Together these used 48 vCPU-minutes."]}}